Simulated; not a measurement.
{"formula": "Ni3BAs", "space_group": "C2/m", "property": "band gap", "method": {"name": "HSE06, without phonons or spin–orbit coupling", "program": "dft", "known_error": "In our tests HSE06 closed several narrow gaps, of up to 0.3 eV, and an optical one of 0.75 eV. A zero can also be false where the real crystal has a lower symmetry."}, "structure": {"cell": {"a": 12.136, "b": 3.067, "c": 5.988, "beta": 103.55}, "sites": [["Ni", "4i", 0.1026, 0, 0.1103], ["Ni", "4i", 0.2262, 0, 0.7697], ["Ni", "4i", 0.3914, 0, 0.5427], ["B", "4i", 0.2171, 0, 0.4171], ["As", "4i", 0.433, 0, 0.1843]], "relaxed_in": "r²SCAN", "starting_structure": "a calculated one from the Alexandria database"}, "values": {"band_gap_eV": 0.0}, "ground_state": {"method": "r²SCAN", "program": "dft", "energy_above_hull_meV_per_atom": 67, "band_gap_eV": 0.0, "magnetic_order": "none"}, "run_times": {"this_property": ["HSE06 single point with band energies (10 atoms, 162 k-points, bands at 15 k-points): 30 s on 16 vCPUs (AMD EPYC)."]}}